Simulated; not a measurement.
{"formula": "RbCeON", "space_group": "R3m", "property": "electric field gradients and quadrupole couplings", "method": {"name": "r²SCAN", "program": "dft", "known_error": "In our tests on 74 crystals, 83 quadrupole couplings of various elements lay typically 10% from the measured ones, and within 25% four times in five, though small ones can be far off."}, "notes": ["The gradients are for atoms at rest. Vzz is the tensor's principal value of largest size. A coupling is the size of eQVzz/h, for the isotope's tabulated quadrupole moment Q (Stone, IAEA, INDC(NDS)-0833, 2021).", "Spin–orbit coupling is left out, which can move the gradients at and beside Ce. In our tests it moved some heavy elements' by next to nothing, and Bi's in Bi₂Se₃ by over half.", "The remaining notes are on the crystal's structure and ground state.", "The gap in r²SCAN is typically 20 to 30% too narrow, by our tests."], "values": {"sites": {"Rb": {"Vzz_1e21_V_per_m2": -9.96, "asymmetry": 0.0, "isotope": "87Rb", "quadrupole_coupling_size_MHz": 32.1, "highest_NQR_line_MHz": 16.1}, "Ce": {"Vzz_1e21_V_per_m2": 27.9, "asymmetry": 0.0}, "O": {"Vzz_1e21_V_per_m2": 0.6, "asymmetry": 0.0, "isotope": "17O", "quadrupole_coupling_size_MHz": 0.372, "highest_NQR_line_MHz": 0.112}, "N": {"Vzz_1e21_V_per_m2": 1.52, "asymmetry": 0.0, "Vzz_axis": "along c", "isotope": "14N", "quadrupole_coupling_size_MHz": 0.75, "highest_NQR_line_MHz": 0.562}}}, "structure": {"cell": {"a": 3.604, "c": 20.038}, "sites": [["Rb", "3a", 0, 0, 0], ["Ce", "3a", 0, 0, 0.1701], ["O", "3a", 0, 0, 0.7773], ["N", "3a", 0, 0, 0.5547]], "relaxed_in": "r²SCAN", "starting_structure": "a calculated one from the Alexandria database"}, "ground_state": {"method": "r²SCAN", "program": "dft", "energy_above_hull_meV_per_atom": 14, "magnetic_order": "none"}, "notes_on_the_results": {"notes": ["By Löwdin's projections, N's p orbital along the axis of Vzz holds 1.39 electrons, and the two across it 1.38 each on average. These counts move charge from anions to cations, so they compare only between sites with like neighbours, and to about 0.03 electron. In our tests an imbalance of under 0.2 electron followed the gradient poorly."]}, "run_times": {"this_property": ["r²SCAN single point with electric field gradients (4 atoms, 500 k-points): 19 s on 4 vCPUs (Intel Xeon).", "r²SCAN single point (4 atoms, 500 k-points): 31 s on 4 vCPUs (Intel Xeon).", "Together these used 3.3 vCPU-minutes."]}}